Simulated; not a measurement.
{"formula": "GaTaO4", "space_group": "C2/m", "property": "dielectric response", "method": {"name": "r²SCAN perturbation theory, at 0 K", "program": "dft", "known_error": "In our tests against measurements, in r²SCAN, electronic permittivities under 5, in transition metals' compounds, were typically 10% off (4 crystals), and static ones under 20 were 4% off (85, mostly measured at room temperature)."}, "notes": ["The indices and the reflectance, at normal incidence, hold well below the gap and above the vibrations, and the polarisability is by Clausius and Mossotti's relation. A single permittivity is a mean over directions, and the single index and the reflectance follow from the mean electronic permittivity. The principal indices are listed lowest first, and the birefringence is their spread.", "Tensors have x along a and y in the plane of a and b, and a Born tensor is that of the atom at its site's listed position, with a row for each direction of the field. An element's sites are numbered in the structure's order.", "The listed frequencies are harmonic, at Γ and transverse, with each degenerate set given once. Stability away from Γ wasn't calculated.", "The values leave out spin–orbit coupling.", "The remaining notes are on the crystal's structure and ground state.", "In a wide-gap oxide of Ti, V, Nb, Ta, Mo or W, the gap in r²SCAN is typically 0 to 15% below the measured edge of absorption, by our tests."], "caution": "The crystal's structure or ground state is in some doubt; see the notes after the results.", "structure": {"cell": {"a": 12.488, "b": 3.803, "c": 6.599, "beta": 107.87}, "sites": [["Ga", "4i", 0.1964, 0, 0.3129], ["Ta", "4i", 0.1045, 0, 0.7286], ["O", "4i", 0.0548, 0, 0.3678], ["O", "4i", 0.1382, 0, 0.0154], ["O", "4i", 0.2583, 0, 0.6459], ["O", "4i", 0.3632, 0, 0.2989]], "relaxed_in": "r²SCAN", "starting_structure": "a calculated one from the Open Quantum Materials Database"}, "values": {"static_permittivity": 13.2, "electronic_permittivity": 3.95, "ionic_permittivity": 9.26, "refractive_index": 1.99, "principal_refractive_indices": [1.937, 2.002, 2.021], "birefringence": 0.084, "reflectance_below_the_gap": 0.109, "electronic_polarisability_Å3_per_formula_unit": 8.82, "static_permittivity_tensor": [[12.9, 0, 1.0], [0, 15.5, 0], [1.0, 0, 11.3]], "electronic_permittivity_tensor": [[3.79, 0, 0.1], [0, 4.08, 0], [0.1, 0, 3.97]], "born_charges_e": [{"site": "Ga", "mean": 3.66, "tensor": [[3.84, 0, -0.37], [0, 3.22, 0], [-0.01, 0, 3.91]]}, {"site": "Ta", "mean": 5.76, "tensor": [[4.95, 0, 0.79], [0, 6.79, 0], [0.33, 0, 5.53]]}, {"site": "O1", "mean": -2.33, "tensor": [[-3.62, 0, -0.76], [0, -1.09, 0], [-0.62, 0, -2.29]]}, {"site": "O2", "mean": -2.12, "tensor": [[-1.0, 0, -0.14], [0, -1.16, 0], [0.07, 0, -4.2]]}, {"site": "O3", "mean": -2.3, "tensor": [[-2.46, 0, 0.44], [0, -2.53, 0], [0.21, 0, -1.91]]}, {"site": "O4", "mean": -2.65, "tensor": [[-1.71, 0, 0.04], [0, -5.22, 0], [0.02, 0, -1.03]]}], "infrared_active_frequencies_cm-1": [146, 216, 244, 256, 271, 277, 292, 344, 372, 428, 490, 497, 675, 790, 938], "permittivity_that_each_adds": [0.12, 0.56, 1.36, 1.27, 0.11, 0.89, 0.3, 0.61, 1.3, 0.49, 1.21, 0.27, 0.31, 0.24, 0.2], "other_optical_frequencies_cm-1": [88, 116, 142, 180, 182, 245, 257, 269, 297, 337, 407, 424, 484, 498, 551, 705, 779, 928], "highest_polar_longitudinal_frequency_cm-1": 1029}, "ground_state": {"method": "r²SCAN", "program": "dft", "energy_above_hull_meV_per_atom": 11, "magnetic_order": "none"}, "notes_on_the_results": {"notes": ["Of the 9.26 that the ions add to the mean permittivity, 1.36 comes from the vibration at 244 cm⁻¹ (kinetic energy 52% O and 45% Ga), 1.30 from that at 372 cm⁻¹ (88% O) and 1.27 from that at 256 cm⁻¹ (91% O). The lowest vibration that adds 0.1 or more is at 146 cm⁻¹ (62% Ga and 33% Ta), and adds 0.12. The polar vibrations' mean frequency, weighted by what each adds and taken over inverse squares, is 303 cm⁻¹.", "The lowest optical vibration's kinetic energy is 90% Ta, and the highest one's 97% O.", "The structure's symmetry forbids piezoelectricity.", "The remaining notes are on the crystal's structure and ground state.", "The crystal lies 11 meV per atom above another structure of this formula, one built by analogy with a form of InTaO₄, in space group P2/c."]}, "run_times": {"this_property": ["r²SCAN DFPT Γ-point phonons, permittivity and Born charges with their ground state (12 atoms, 72 k-points, further k-points of its own for the field's response): 40 s on 16 vCPUs (AMD EPYC)."]}}